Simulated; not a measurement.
{"formula": "Ga2O3", "space_group": "C2/m", "property": "point defect", "of": {"defect": "H on O's site", "site": ["O", "4i", 0.4963, 0, 0.7562]}, "method": {"name": "HSE06 supercell at one k-point, with the atoms relaxed from where r²SCAN left them after a search in PBEsol, and corrected for its size, with r²SCAN's changes of energy in a larger supercell of 160 atoms", "program": "VASP 6.6.1, with our DFT code for the band gap and the permittivities, and pydefect 0.10.1 for the correction", "known_error": "This sort of defect wasn't checked systematically, but donors' levels deeper than 0.1 eV were 0.3 eV from measured ones on average, and anion vacancies' 0.5 eV; those tests had no larger supercell and no relaxation in the hybrid. This method failed a later check on impurities of many sorts, though it would have passed without the cases in Ge. It missed 11 of 52 measured levels, and we allowed at most a fifth. With each missed one put at a band edge, it was off by 17% of the gap on average, and a guess of mid-gap by 24%. That leaves out 54 more, which it hadn't settled or hadn't been run for. Of the 33 in hosts other than Ge it missed 2, and was off by 9%, against that guess's 24%."}, "notes": ["Only the nearest neighbours are listed, so longer bonds may be left out. An element's sites are numbered in the order in which the structure lists them.", "The remaining notes are on the crystal's structure and ground state.", "The gap in r²SCAN is typically 20 to 30% too narrow, by our tests."], "caution": "Some of these results are doubtful; see the notes after them.", "structure": {"cell": {"a": 12.255, "b": 3.039, "c": 5.808, "beta": 103.81}, "sites": [["Ga", "4i", 0.0905, 0, 0.2948], ["Ga", "4i", 0.3413, 0, 0.1855], ["O", "4i", 0.1642, 0, 0.6092], ["O", "4i", 0.1733, 0, 0.0635], ["O", "4i", 0.4963, 0, 0.7562]], "relaxed_in": "r²SCAN", "starting_structure": "a measured one from the Crystallography Open Database"}, "values": {"host_band_gap_eV": 4.21, "stable_charges": [1, 0], "further_charges_may_be_stable": true, "transition_levels": [{"charges": "+1/0", "above_valence_band_eV": null, "below_conduction_band_eV": null}]}, "ground_state": {"method": "r²SCAN", "program": "our DFT code", "energy_above_hull_meV_per_atom": 0, "magnetic_order": "none"}, "notes_on_the_results": {"notes": ["Charges from +1 to −1 were calculated, in a supercell of 80 atoms whose images lie 9.5 Å apart. There, at one mean-value k-point, away from Γ, VASP relaxed 35 defect structures with PBEsol, and then, with r²SCAN, the best at each charge that the defect held. A relaxation stops, often at its first step in the second functional, once it is predicted to gain under 4 meV more in the first or 8 meV in the second, and that gain is counted. One that runs out of steps may have up to 50 meV left. The size correction (after Kumagai and Oba) uses a static permittivity of 10.0 to 12.4 by axis. Each of three sites of O had its own search through the charges. The numbers here are for the site O3, on which the defect costs least in r²SCAN, to within 0.05 eV, at a charge of −1.", "VASP then relaxed the perfect cell and three of the defect's structures in HSE06, on the same lattice. The perfect cell's atoms moved by up to 0.01 Å, which gained 0.03 eV, and the defect's structures were given the same moves beforehand. The valence-band top is the perfect cell's highest level, moved by r²SCAN's step from its k-point to the true top. The gap of 4.21 eV is HSE06's by our DFT code on r²SCAN's structure, plus the 0.03 eV by which relaxing widened it at the cell's k-point.", "With r²SCAN, VASP also relaxed the states that are stable or nearly so in a larger supercell, of 160 atoms whose images lie 12.2 Å apart, and corrected them likewise. That changed their energies by −0.01 eV at +1 and +0.16 eV at −1. HSE06 wasn't run in that cell, and its energies at those charges are given the same changes.", "As the Fermi level rises through the gap, the defect's charge goes from +1 to 0. (+1/0) isn't settled: at a charge of 0, the search for a trapped electron found only one that has at most a quarter of its orbital on any one atom, and whose depth this method can't give. It isn't known whether the defect can turn negative.", "Counting from the valence-band top, the study from r²SCAN's energies, in HSE06's gap of 4.18 eV on r²SCAN's structure, has (+1/−1) unsettled at 4.13 eV.", "At a charge of +1, it has 2 Ga at 1.74 Å, where O had 3 Ga at 1.83 to 1.94 Å (of which 1 Ga is now 2.48 Å away), and lies 0.3 Å off the site.", "At a charge of −1 it can rearrange, but the best such structure that was found misses being stable by 0.08 eV where it comes nearest: it has 1 Ga at 1.52 Å, where O had 3 Ga at 1.83 to 1.94 Å (of which 2 Ga are now 2.21 Å away), and lies 0.7 Å off the site.", "The defect's own relaxation in HSE06 gained 0.02 eV at +1 and 0.05 eV at −1.", "The levels on the other sites are only for information, and are from r²SCAN's energies in the first supercell, counted from HSE06's valence-band top. On O1 it costs 0.17 eV less in mid-gap, and has (+1/0) shallow, about 0.03 eV from the conduction-band bottom by a hydrogen-like model. On O2 it costs 0.03 eV more in mid-gap, and has (+1/0) shallow, about 0.03 eV from the conduction-band bottom by a hydrogen-like model.", "These further numbers aren't settled. A state at a charge of 0 isn't counted, since a carrier is held only weakly or loosely, and a distortion that wasn't calculated might trap it. If it is counted, then by HSE06's own states, at +1, 0 and −1, (+1/0) lies 0.38 eV inside the conduction band, and the uncounted state at a charge of 0 misses being stable by 0.38 eV.", "HSE06 often makes so wide a gap too narrow, by a few tenths of an eV or, in the widest, by over 2 eV, so levels may lie further from one edge or both than is given, and one just inside the true gap may be missed.", "The functionals r²SCAN and HSE06 agree that this defect can turn positive (a donor level), but not on whether it can also turn negative (an acceptor level): in r²SCAN it is stable at a charge of +1 and −1; in HSE06 at +1 and 0. A level counts here however deep it is, and needn't dope the crystal. In r²SCAN a state at a disputed charge isn't counted, so that difference may not be real. Further charges may be stable in each. The defect has no settled list of charges in DD-RSH-CAM. No level has a value in two of them. These results aren't independent: each hybrid starts from r²SCAN's structures and spins and tries no other charge, and r²SCAN takes HSE06's band edges."]}, "run_times": {"this_property": ["Our DFT code, r²SCAN single point (10 atoms, 96 k-points): 14 s on 4 vCPUs (Intel Xeon).", "Our DFT code, HSE06 single point with band energies (10 atoms, 72 k-points, bands at 5 k-points): 32 s on 16 vCPUs (Intel Xeon).", "Our DFT code, r²SCAN single point with band energies (10 atoms, 200 k-points, bands at 4 k-points): 5 s on 4 vCPUs (Intel Xeon).", "Our DFT code, r²SCAN DFPT Γ-point phonons, permittivity and Born charges with their ground state (10 atoms, 96 k-points, further k-points of its own for the field's response): 20 s on 16 vCPUs (Intel Xeon).", "pydefect, finite-size charge corrections, 46 runs: 2 to 4 s each on 4 vCPUs (Intel Xeon), summing to 99 s.", "Its runs, timed or not, include those on the perfect crystal, and the semilocal search for the defect's structures."]}}